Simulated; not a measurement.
{"material": "amorphous La₀.₇Ga₀.₃O₁.₅ on GaAs", "family": "amorphous insulators on silicon, germanium and other cubic channels", "design": {"channel": "GaAs", "host": "La", "guest": "Ga", "share": 0.3, "nitrogen": 0}, "what": "one cell of amorphous La₀.₇Ga₀.₃O₁.₅", "formula": "Ga12La28O60", "method": "Quenched from the melt with the learned potential PET-MAD, which also gave the vibrations, and relaxed with its cell in r²SCAN (our DFT code). The gap with vibrations is from one snapshot, so its difference from the gap at rest is noisy. A gap is at Γ. It passes over one filled level for every 20 anions, and up to as many empty ones that are spread over fewer than ten atoms. The optical permittivity is from r²SCAN in VASP.", "check_against_measurements": {"summary": "This method failed its check, against internal photoemission from one group on 12 channels and photoemission from seven groups on silicon. Between channels, a change in the insulator's conduction edge over the channel's valence edge was 0.68 eV off (root mean square), where 0.5 was allowed and predicting no change gives 0.70. A change of insulator was 0.69 eV off for electrons, against 0.64, and 0.87 for holes, against 0.92. Without silica, both were about twice as far off as predicting no change. Against internal photoemission, the conduction edges of insulators other than silica lay 0.5 eV too low on silicon, on average, and 0.5 eV too high on germanium. Barriers for holes were 0.7 eV too high on average, and Al₂O₃'s and HfO₂'s on silicon 0.9 to 2.3 eV too high. Nine of the alloy channels weren't compared, SiGe among them. The channel's gap, which the barrier for electrons subtracts, is unchecked, as are the density, the permittivity and the bonds.", "properties": {}}, "caveats": ["By our own rule, a cell is partly crystallised if its cations' strongest Bragg peak is over half a perfect crystal's. Glassy ones have 0.15 to 0.4 of it, and some lie between.", "The hybrid's gaps of these glasses can miss those of real films by about 2 eV either way. Silica's is 9.9 eV against a measured 8.9 (Afanas'ev and Stesmans, 2000)."], "quench_ps": 13.8, "partly_crystallised": false, "density_g_cm3": 5.737, "optical_permittivity_zz": 3.96, "gap_ev": {"r2scan": 3.84, "hse06": 4.854, "dielectric_dependent_pbe0": 5.611, "dielectric_dependent_pbe0_with_vibrations": 5.513}, "cations": {"Ga": {"anions_around": 4.083, "median_bond_angstrom": 1.857}, "La": {"anions_around": 6.5, "median_bond_angstrom": 2.482}}, "largest_force_left_ev_angstrom": 0.038, "structure_from_learned_potential": {"lattice_angstrom": [[11.846, 0.0, 0.0], [0.0, 11.846, 0.0], [0.0, 0.0, 11.846]], "sites_fractional": [["Ga", 0.9403, 0.8518, 0.2791], ["Ga", 0.1815, 0.2011, 0.3025], ["Ga", 0.9079, 0.805, 0.726], ["La", 0.1317, 0.6382, 0.7313], ["La", 0.8113, 0.5894, 0.1904], ["O", 0.9262, 0.9249, 0.4155], ["O", 0.6789, 0.0989, 0.8212], ["La", 0.6733, 0.0845, 0.0227], ["O", 0.926, 0.6537, 0.6737], ["O", 0.5888, 0.7396, 0.1843], ["O", 0.6891, 0.2071, 0.3619], ["O", 0.6035, 0.4778, 0.8393], ["O", 0.9454, 0.4034, 0.5759], ["Ga", 0.3809, 0.0702, 0.8488], ["O", 0.0038, 0.7224, 0.3333], ["O", 0.2518, 0.7931, 0.3501], ["O", 0.4983, 0.7088, 0.4827], ["O", 0.4686, 0.4285, 0.4292], ["La", 0.0203, 0.1448, 0.0641], ["O", 0.6784, 0.9436, 0.3376], ["La", 0.1374, 0.6227, 0.2309], ["O", 0.7194, 0.5558, 0.5841], ["Ga", 0.4552, 0.3114, 0.5343], ["O", 0.582, 0.3405, 0.6192], ["La", 0.2665, 0.1328, 0.5539], ["O", 0.0368, 0.8644, 0.6751], ["La", 0.7497, 0.6223, 0.769], ["La", 0.3908, 0.8167, 0.6344], ["O", 0.8927, 0.2013, 0.4973], ["O", 0.766, 0.449, 0.3331], ["O", 0.3176, 0.6172, 0.6434], ["O", 0.2004, 0.0596, 0.3781], ["O", 0.2053, 0.1338, 0.1506], ["La", 0.4241, 0.7132, 0.3117], ["O", 0.4834, 0.1233, 0.951], ["La", 0.1051, 0.8488, 0.484], ["La", 0.6753, 0.8086, 0.512], ["La", 0.4626, 0.5235, 0.9897], ["O", 0.0962, 0.4519, 0.7747], ["O", 0.3879, 0.1724, 0.7288], ["La", 0.1468, 0.9737, 0.7987], ["O", 0.3945, 0.9244, 0.8041], ["O", 0.4319, 0.9112, 0.2014], ["O", 0.8212, 0.1473, 0.1453], ["O", 0.5505, 0.1695, 0.1687], ["La", 0.5143, 0.5508, 0.6187], ["La", 0.6954, 0.3202, 0.1887], ["La", 0.9837, 0.822, 0.0187], ["O", 0.1094, 0.6419, 0.5326], ["O", 0.0327, 0.4861, 0.3528], ["La", 0.534, 0.0795, 0.336], ["O", 0.8725, 0.7608, 0.8717], ["O", 0.4418, 0.171, 0.4784], ["Ga", 0.703, 0.816, 0.2542], ["O", 0.6058, 0.9002, 0.989], ["O", 0.132, 0.4263, 0.1472], ["O", 0.3281, 0.362, 0.6142], ["O", 0.8925, 0.4038, 0.1363], ["O", 0.8495, 0.4586, 0.8667], ["La", 0.7438, 0.351, 0.4939], ["La", 0.2225, 0.4845, 0.4927], ["La", 0.2302, 0.9438, 0.2114], ["O", 0.0091, 0.9984, 0.9332], ["O", 0.5666, 0.7109, 0.7196], ["O", 0.0223, 0.9529, 0.1894], ["O", 0.2425, 0.1223, 0.9025], ["Ga", 0.2575, 0.7216, 0.9811], ["La", 0.043, 0.4753, 0.9858], ["La", 0.6127, 0.9202, 0.7841], ["La", 0.9445, 0.3156, 0.761], ["O", 0.0254, 0.2281, 0.2679], ["O", 0.3954, 0.3521, 0.9187], ["O", 0.3083, 0.5447, 0.3152], ["O", 0.6769, 0.5156, 0.0669], ["O", 0.6787, 0.2874, 0.9792], ["O", 0.0448, 0.2805, 0.9198], ["O", 0.468, 0.4159, 0.156], ["O", 0.1691, 0.7897, 0.8699], ["O", 0.3215, 0.2763, 0.2826], ["La", 0.5591, 0.2595, 0.8065], ["Ga", 0.0106, 0.3819, 0.2385], ["Ga", 0.3936, 0.413, 0.2913], ["La", 0.8618, 0.0967, 0.3365], ["O", 0.4097, 0.7248, 0.0253], ["O", 0.2435, 0.5699, 0.9509], ["O", 0.1576, 0.2871, 0.4478], ["O", 0.8314, 0.8218, 0.1666], ["O", 0.1809, 0.7788, 0.105], ["O", 0.7679, 0.8436, 0.6777], ["Ga", 0.5064, 0.8345, 0.0835], ["Ga", 0.0251, 0.2737, 0.5255], ["O", 0.0944, 0.215, 0.6634], ["Ga", 0.7181, 0.4317, 0.944], ["La", 0.2416, 0.3105, 0.8006], ["La", 0.3748, 0.2294, 0.0828], ["La", 0.9142, 0.5887, 0.4827], ["O", 0.7587, 0.7087, 0.357], ["O", 0.2381, 0.9436, 0.6044], ["O", 0.5444, 0.9262, 0.5907], ["O", 0.9834, 0.6306, 0.0943]]}, "structure_after_r2scan": {"lattice_angstrom": [[11.199, 0.321, -0.14], [0.321, 12.199, 0.321], [-0.14, 0.321, 12.067]], "sites_fractional": [["Ga", 0.9463, 0.8631, 0.2688], ["Ga", 0.2065, 0.1757, 0.3172], ["Ga", 0.8842, 0.8299, 0.6805], ["La", 0.1249, 0.6509, 0.7307], ["La", 0.7941, 0.5973, 0.1844], ["O", 0.9599, 0.9319, 0.3996], ["O", 0.7013, 0.1422, 0.8311], ["La", 0.6748, 0.09, 0.0334], ["O", 0.8274, 0.7182, 0.5951], ["O", 0.5775, 0.7493, 0.1709], ["O", 0.6995, 0.2088, 0.3546], ["O", 0.5901, 0.4899, 0.8343], ["O", 0.0683, 0.3485, 0.6274], ["Ga", 0.3575, 0.0962, 0.8669], ["O", 0.9999, 0.722, 0.3154], ["O", 0.2772, 0.7541, 0.3162], ["O", 0.4943, 0.6721, 0.497], ["O", 0.5042, 0.3945, 0.4156], ["La", 0.0293, 0.1414, 0.0503], ["O", 0.6239, 0.9315, 0.3496], ["La", 0.1449, 0.6198, 0.2136], ["O", 0.8132, 0.4836, 0.6181], ["Ga", 0.4571, 0.3111, 0.5439], ["O", 0.588, 0.3491, 0.6316], ["La", 0.3274, 0.0566, 0.5804], ["O", 0.0372, 0.8468, 0.6492], ["La", 0.7657, 0.6219, 0.7598], ["La", 0.3987, 0.7992, 0.7471], ["O", 0.9061, 0.2157, 0.5069], ["O", 0.7579, 0.4693, 0.3405], ["O", 0.334, 0.6174, 0.7408], ["O", 0.2743, 0.0363, 0.3791], ["O", 0.2117, 0.127, 0.1635], ["La", 0.4552, 0.6509, 0.3249], ["O", 0.4843, 0.1346, 0.9494], ["La", 0.1355, 0.8156, 0.4733], ["La", 0.6358, 0.8173, 0.53], ["La", 0.4375, 0.5251, 0.986], ["O", 0.0794, 0.4841, 0.799], ["O", 0.3873, 0.1847, 0.737], ["La", 0.1147, 0.9682, 0.7786], ["O", 0.3316, 0.9693, 0.8062], ["O", 0.4211, 0.9414, 0.1182], ["O", 0.8272, 0.1548, 0.1455], ["O", 0.5541, 0.1767, 0.1637], ["La", 0.4885, 0.5417, 0.6473], ["La", 0.6893, 0.327, 0.1855], ["La", 0.9607, 0.8289, 0.0117], ["O", 0.1002, 0.6252, 0.5364], ["O", 0.0277, 0.4809, 0.3416], ["La", 0.5199, 0.1053, 0.3371], ["O", 0.8958, 0.7573, 0.8233], ["O", 0.4744, 0.1703, 0.5091], ["Ga", 0.6786, 0.8245, 0.2612], ["O", 0.623, 0.9054, 0.9559], ["O", 0.1435, 0.4021, 0.1453], ["O", 0.3412, 0.3975, 0.6116], ["O", 0.885, 0.4104, 0.1435], ["O", 0.842, 0.4732, 0.8813], ["La", 0.7284, 0.3453, 0.4837], ["La", 0.1795, 0.4475, 0.4846], ["La", 0.2475, 0.9318, 0.2042], ["O", 0.9939, 0.9977, 0.9293], ["O", 0.5889, 0.7099, 0.7053], ["O", 0.0226, 0.9574, 0.1716], ["O", 0.2242, 0.1588, 0.9271], ["Ga", 0.2534, 0.735, 0.9836], ["La", 0.0341, 0.4715, 0.9901], ["La", 0.6273, 0.9889, 0.7715], ["La", 0.9094, 0.3457, 0.7497], ["O", 0.0383, 0.2236, 0.2781], ["O", 0.3683, 0.3661, 0.9135], ["O", 0.302, 0.5143, 0.3282], ["O", 0.6591, 0.5301, 0.063], ["O", 0.6638, 0.3068, 0.9898], ["O", 0.0181, 0.2891, 0.9049], ["O", 0.4633, 0.4173, 0.1579], ["O", 0.1783, 0.7867, 0.8541], ["O", 0.3474, 0.2525, 0.2868], ["La", 0.5496, 0.2825, 0.8179], ["Ga", 0.0178, 0.3729, 0.2376], ["Ga", 0.3974, 0.3924, 0.294], ["La", 0.8856, 0.1103, 0.3388], ["O", 0.4189, 0.7434, 0.9682], ["O", 0.238, 0.5874, 0.0204], ["O", 0.1867, 0.2433, 0.4574], ["O", 0.8114, 0.8476, 0.1756], ["O", 0.163, 0.7938, 0.0911], ["O", 0.7618, 0.9291, 0.6529], ["Ga", 0.5128, 0.8405, 0.0475], ["Ga", 0.062, 0.2183, 0.5517], ["O", 0.1322, 0.1221, 0.6602], ["Ga", 0.7041, 0.4456, 0.9495], ["La", 0.2162, 0.3116, 0.7853], ["La", 0.3593, 0.238, 0.0808], ["La", 0.8869, 0.6001, 0.4576], ["O", 0.7245, 0.7072, 0.3608], ["O", 0.2626, 0.8688, 0.6071], ["O", 0.5042, 0.9358, 0.6238], ["O", 0.9641, 0.6367, 0.0834]]}, "run_times": ["r²SCAN and HSE06 on the channel's crystal in our DFT code (8 atoms): 46 s on 16 vCPUs (Intel Xeon).", "melt, quench and vibrations of the glass with PET-MAD, 6 runs (100 atoms): 1,603 to 2,159 s each on 4 vCPUs (AMD EPYC).", "r²SCAN relaxation of the glass in our DFT code, 6 runs (100 atoms): 119 to 457 s each on 16 vCPUs (AMD EPYC, Intel Xeon).", "levels of the glass in our DFT code, once with HSE06 and twice with dielectric-dependent PBE0, 6 runs (100 atoms): 349 to 1,596 s each on 16 vCPUs (AMD EPYC, Intel Xeon).", "melt and quench of the insulator on the channel with PET-MAD, 10 runs (225 atoms): 536 to 1,262 s each on 16 vCPUs (AMD EPYC, Intel Xeon).", "r²SCAN relaxation of the stack in our DFT code, 10 runs (225 atoms): 290 to 1,063 s each on 16 vCPUs (AMD EPYC, Intel Xeon)."]}